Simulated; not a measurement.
{"series": "on α-cristobalite SiO₂(101) with 4.9 single silanols per nm²: M(C₅H₅)(NMe₂)₃ binds at O–H and loses NMe₂ as HNMe₂", "what_changes": "the central atom M", "about": "These values are gathered from the members' own records, and the series may have further members that aren't given here. A pair of members is compared in the methods that have both. The methods disagree on it if two put it in opposite orders, each by more than any stated margin, and it's otherwise too close to tell if one is within that margin. Signs are counted likewise. A percentage is null where the mean size is within the margin. Agreement between methods doesn't show that they're right.", "quantities": [{"quantity": "the adsorption energy, in eV", "methods_and_checks": ["Plane-wave PAW DFT on slabs in the DFT code, with no zero-point terms. A learned potential proposed the structures, r²SCAN+rVV10 converged them, and any other method is a single point on those. This sort of step missed our check against measurements. Against 4 measured apparent activation energies, of silanes with silica's OH and of water with Al–CH₃, with zero-point terms added, r²SCAN+rVV10 was off by 0.27 eV on average (31% of their mean size), and too low in 2. On the same structures the error was 0.26 eV (30%) in HSE06-D3(BJ), 0.28 eV (33%) in rev-vdW-DF2, 0.48 eV (56%) in RPBE. Of 5 differences over 0.3 eV between those cases, r²SCAN+rVV10 had the right sign in 3, and was off by 0.45 eV (55%) on average. One reference was measured in supercritical CO₂, and one is our slope through two measured rates. No barrier of a metal precursor, or on a nitride, was checked. As a rough test of energies, one molecule's ligand exchanges in r²SCAN+rVV10 released this share of a whole cycle's measured heat, which includes the film's condensation: 72% for Al₂O₃. RPBE has no dispersion term, so can put a state that dispersion binds, as it does a large adsorbed molecule, far too high. The methods' agreement is therefore also counted without it."], "members": [{"member": "Hf", "note": "Its own record lists a doubt.", "r²SCAN+rVV10": -1.1, "HSE06-D3(BJ)": -1.16, "rev-vdW-DF2": -0.96, "RPBE": 0.19, "ωB97M-V": -1.1}, {"member": "Zr", "note": "Its own record lists a doubt. Its path starts with one bond already parted, for which no saddle was located. Its barrier is out of a deeper well, in which a bond has already changed.", "r²SCAN+rVV10": -1.15, "HSE06-D3(BJ)": -1.18, "rev-vdW-DF2": -1.01, "RPBE": 0.32, "ωB97M-V": -1.11}], "agreement": {"margin": 0.03, "all methods but RPBE": {"on_each_member's_sign": {"agree": 2, "disagree": 0}, "on_each_pair's_order": {"agree": 0, "disagree": 0, "too_close_to_tell": 1}}, "all methods": {"on_each_member's_sign": {"agree": 0, "disagree": 2}, "on_each_pair's_order": {"agree": 0, "disagree": 1}}, "HSE06-D3(BJ) against r²SCAN+rVV10": {"on_each_member's_sign": {"agree": 2, "disagree": 0}, "on_each_pair's_order": {"agree": 0, "disagree": 0, "too_close_to_tell": 1}, "mean_difference": -0.045, "mean_absolute_difference_as_percent_of_the_mean_size": 4.0, "mean_absolute_difference_in_changes_between_members_as_percent_of_their_mean_size": 60.0}, "rev-vdW-DF2 against r²SCAN+rVV10": {"on_each_member's_sign": {"agree": 2, "disagree": 0}, "on_each_pair's_order": {"agree": 1, "disagree": 0}, "mean_difference": 0.14, "mean_absolute_difference_as_percent_of_the_mean_size": 12.4, "mean_absolute_difference_in_changes_between_members_as_percent_of_their_mean_size": 0.0}, "ωB97M-V against r²SCAN+rVV10": {"on_each_member's_sign": {"agree": 2, "disagree": 0}, "on_each_pair's_order": {"agree": 0, "disagree": 0, "too_close_to_tell": 1}, "mean_difference": 0.02, "mean_absolute_difference_as_percent_of_the_mean_size": 1.8, "mean_absolute_difference_in_changes_between_members_as_percent_of_their_mean_size": 80.0}, "RPBE against r²SCAN+rVV10": {"on_each_member's_sign": {"agree": 0, "disagree": 2}, "on_each_pair's_order": {"agree": 0, "disagree": 1}, "mean_difference": 1.38, "mean_absolute_difference_as_percent_of_the_mean_size": 122.7, "mean_absolute_difference_in_changes_between_members_as_percent_of_their_mean_size": 360.0}}}, {"quantity": "the reaction energy, in eV", "methods_and_checks": ["Plane-wave PAW DFT on slabs in the DFT code, with no zero-point terms. A learned potential proposed the structures, r²SCAN+rVV10 converged them, and any other method is a single point on those. This sort of step missed our check against measurements. Against 4 measured apparent activation energies, of silanes with silica's OH and of water with Al–CH₃, with zero-point terms added, r²SCAN+rVV10 was off by 0.27 eV on average (31% of their mean size), and too low in 2. On the same structures the error was 0.26 eV (30%) in HSE06-D3(BJ), 0.28 eV (33%) in rev-vdW-DF2, 0.48 eV (56%) in RPBE. Of 5 differences over 0.3 eV between those cases, r²SCAN+rVV10 had the right sign in 3, and was off by 0.45 eV (55%) on average. One reference was measured in supercritical CO₂, and one is our slope through two measured rates. No barrier of a metal precursor, or on a nitride, was checked. As a rough test of energies, one molecule's ligand exchanges in r²SCAN+rVV10 released this share of a whole cycle's measured heat, which includes the film's condensation: 72% for Al₂O₃. RPBE has no dispersion term, so can put a state that dispersion binds, as it does a large adsorbed molecule, far too high. The methods' agreement is therefore also counted without it."], "members": [{"member": "Hf", "note": "Its own record lists a doubt.", "r²SCAN+rVV10": -1.8, "HSE06-D3(BJ)": -1.89, "rev-vdW-DF2": -1.65, "RPBE": -0.83, "ωB97M-V": -1.83}, {"member": "Zr", "note": "Its own record lists a doubt. In RPBE another of its products lies lower. Its barrier is out of a deeper well, in which a bond has already changed.", "r²SCAN+rVV10": -1.83, "HSE06-D3(BJ)": -1.93, "rev-vdW-DF2": -1.69, "RPBE": -0.89, "ωB97M-V": -1.87}], "agreement": {"margin": 0.03, "all methods but RPBE": {"on_each_member's_sign": {"agree": 2, "disagree": 0}, "on_each_pair's_order": {"agree": 0, "disagree": 0, "too_close_to_tell": 1}}, "all methods": {"on_each_member's_sign": {"agree": 2, "disagree": 0}, "on_each_pair's_order": {"agree": 0, "disagree": 0, "too_close_to_tell": 1}}, "HSE06-D3(BJ) against r²SCAN+rVV10": {"on_each_member's_sign": {"agree": 2, "disagree": 0}, "on_each_pair's_order": {"agree": 0, "disagree": 0, "too_close_to_tell": 1}, "mean_difference": -0.095, "mean_absolute_difference_as_percent_of_the_mean_size": 5.2, "mean_absolute_difference_in_changes_between_members_as_percent_of_their_mean_size": 33.3}, "rev-vdW-DF2 against r²SCAN+rVV10": {"on_each_member's_sign": {"agree": 2, "disagree": 0}, "on_each_pair's_order": {"agree": 0, "disagree": 0, "too_close_to_tell": 1}, "mean_difference": 0.145, "mean_absolute_difference_as_percent_of_the_mean_size": 8.0, "mean_absolute_difference_in_changes_between_members_as_percent_of_their_mean_size": 33.3}, "ωB97M-V against r²SCAN+rVV10": {"on_each_member's_sign": {"agree": 2, "disagree": 0}, "on_each_pair's_order": {"agree": 0, "disagree": 0, "too_close_to_tell": 1}, "mean_difference": -0.035, "mean_absolute_difference_as_percent_of_the_mean_size": 1.9, "mean_absolute_difference_in_changes_between_members_as_percent_of_their_mean_size": 33.3}, "RPBE against r²SCAN+rVV10": {"on_each_member's_sign": {"agree": 2, "disagree": 0}, "on_each_pair's_order": {"agree": 0, "disagree": 0, "too_close_to_tell": 1}, "mean_difference": 0.955, "mean_absolute_difference_as_percent_of_the_mean_size": 52.6, "mean_absolute_difference_in_changes_between_members_as_percent_of_their_mean_size": 100.0}}}]}